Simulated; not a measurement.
{"formula": "Ti2IrN", "space_group": "R-3m", "property": "Mössbauer parameters", "of": {"nucleus": "193Ir"}, "method": {"name": "r²SCAN", "program": "dft", "known_error": "These runs use's own PAW data, which differ from the ground state's."}, "notes": ["Spin–orbit coupling is left out, which can move the gradients at and beside Ir. In our tests it moved some heavy elements' by next to nothing, and Bi's in Bi₂Se₃ by over half."], "values": {"sites": {"Ir": {"isomer_shift_mm_per_s": 0.52, "quadrupole_splitting_mm_per_s": -2.59, "Vzz_1e21_V_per_m2": -16.8, "asymmetry": 0, "Vzz_axis": "along c"}}}, "structure": {"cell": {"a": 2.923, "c": 19.997}, "sites": [["Ti", "6c", 0, 0, 0.2265], ["Ir", "3a", 0, 0, 0], ["N", "3b", 0, 0, 0.5]], "relaxed_in": "r²SCAN", "starting_structure": "a calculated one from the Alexandria database"}, "ground_state": {"method": "r²SCAN", "program": "dft", "energy_above_hull_meV_per_atom": 111, "magnetic_order": "none"}, "notes_on_the_results": {"notes": ["The parameters are for atoms at rest. Velocities are for the γ ray of 73 keV. The splitting has the sign of eQVzz, for the ground level's tabulated quadrupole moment Q of +751 mb (Stone, IAEA, INDC(NDS)-0833, 2021).", "By Löwdin's projections in the DFT code, Ir's d orbitals hold 7.97 electrons, and dxy + dx²−y² − (dxz + dyz)/2 − dz² is −0.09, with z along the axis of Vzz. These counts move charge from anions to cations, so they compare only between sites with like neighbours, and to about 0.03 electron. A positive imbalance makes Vzz more positive, but uneven p orbitals, which aren't counted, often outweigh it.", "The isomer shift is against Ir metal, from the density at the nucleus by a straight line that is fitted to the measured shifts of 7 sites. So few sites make the known error itself unsure, and five of them are complex ions, which we calculated in salts of our own choice."]}, "run_times": {"this_property": ["r²SCAN single point with electric field gradients (4 atoms, 25,600 k-points): 2.4 min on 4 vCPUs (Intel Xeon).", "r²SCAN single point with electric field gradients on a coarser k-mesh as a check (4 atoms, 10,584 k-points): 29 s on 4 vCPUs (Intel Xeon).", "r²SCAN single point (4 atoms, 5,488 k-points): 32 s on 4 vCPUs (Intel Xeon).", "Together these used 13 vCPU-minutes."]}}